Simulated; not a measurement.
{"material": "Ta₃Au on c-BN(110)", "family": "contacts to nitride semiconductors", "design": {"semiconductor": "c-BN", "face": "(110)", "contact": "Ta3Au"}, "name": "Ta₃Au on c-BN(110)", "semiconductor": "c-BN", "semiconductor_face": "(110)", "contact": "Ta3Au", "contact_structure": "relaxed from COD 1510309", "contact_space_group": "Pm-3n", "spin": "none, so any magnetic order is left out", "terminating_element": null, "segregated_element": null, "method": "Periodic cells of alternating semiconductor and contact, each with two interfaces and its own orientation of the contact, which takes the strain. The learned potential PET-MAD chose each cell's endings and arrangement. Our DFT code then relaxed all but the semiconductor's middle in r²SCAN (PAW, 480 eV). A barrier joins r²SCAN's Fermi level to the bulk's HSE06 band edges through the electrostatic potential in that middle, with spin–orbit coupling in the valence edge. It and the interface energy are means of the cell's two interfaces. The interface energy is against the bulk semiconductor and the strained contact, whose strain energy is the learned potential's, at the chemical potentials given, which are in the middle of any range that is left free, and against the pure element for any added atoms. That with no reservoir has each cell at the potentials that favour it least, of those that the two crystals allow. A relaxation has settled once its forces are under 0.12 eV/Å and the next step promises under 0.03 eV, or once they are under 0.35 eV/Å and two steps have gained under 0.03 eV.", "check_against_measurements": {"summary": "This method failed its comparison with measurements on such contacts. Against published electron barriers of 13 contacts on GaN and AlN, it was 1.16 eV off (root mean square), though studies of n-type and p-type layers differ by more than that among themselves. Within one study, the difference between two contacts was 1.00 eV off, which is worse than the 0.42 eV of predicting none. AlGaN₂, BN, most compounds and interface energies are unchecked. That comparison came before the search was made to favour stoichiometric faces, and a rerun of most of its cases was still worse than predicting none. The calculated gaps of GaN and AlN are 3.15 and 5.61 eV, against a measured 3.43 (Liu et al., MRS Proceedings) and 6.02 (Physical Review B 82, 075208, 2010). So these values are this method's, and aren't known to be a real contact's.", "properties": {}}, "notes": ["every interface is clean and at 0 K; the search lets the outer 3 to 4 Å of each crystal mix, which for a reactive metal can take up most or all of the contact, as that may be only 11 Å thick", "the search is short and can miss the lowest arrangement, and the barriers have no image lowering or band bending", "the k-mesh is shifted to leave out the zone's centre, so states at a band's very edge aren't sampled; a negative barrier means that the Fermi level lies in the band, and its size is rough", "VASP supplied the band edges' small steps from the k-mesh to the true extrema, and the spin–orbit shift", "in choosing the cells, any more or less N than a stoichiometric face has was priced at whichever end of the semiconductor's range of chemical potentials favours it least"], "electron_barrier_eV": 3.03, "hole_barrier_eV": 2.75, "hse06_band_gap_eV": 5.78, "interface_energy_J_per_m2": 3.61, "interface_energy_with_no_reservoir_J_per_m2": 3.69, "values_are": "means over the cells", "cells_without_a_result": 0, "barrier_standard_error_eV": 0.16, "barrier_standard_error_is": "from the 0.27 eV by which such a contact's cells usually scatter", "chemical_potentials_against_the_elements_eV": {"B": -1.32, "N": -1.32, "Ta": -0.04, "Au": -0.12}, "cells": [{"contact_face": "(110)", "contact_strains_percent": [-1.9, -1.9], "area_angstrom2": 36.9, "formula": "Au6B60N60Ta20", "electron_barrier_eV": 2.95, "hole_barrier_eV": 2.83, "interface_energy_J_per_m2": 3.63, "k_mesh": [6, 4, 1], "largest_force_eV_per_angstrom": 0.274, "relaxation_settled": true, "thickest_mixed_layer_angstrom": 0.0, "contact_atoms": 26, "contact_atoms_over_3.6_angstrom_from_the_semiconductors": 14, "structure_from_the_learned_potential": {"lattice_angstrom": [[5.11, 0.0, 0.0], [0.0, 7.227, 0.0], [-0.015, 3.623, 31.804]], "species": ["Ta", "Ta", "Au", "Au", "Ta", "Ta", "Ta", "Ta", "N", "N", "N", "N", "B", "B", "B", "B", "N", "B", "B", "N", "B", "B", "N", "N", "N", "N", "N", "N", "B", "B", "B", "B", "B", "B", "N", "B", "B", "N", "N", "N", "B", "N", "N", "N", "B", "B", "N", "B", "N", "N", "N", "N", "B", "B", "B", "B", "N", "N", "N", "N", "B", "B", "B", "B", "N", "N", "N", "N", "B", "B", "B", "B", "N", "N", "N", "N", "B", "B", "B", "B", "N", "N", "N", "N", "B", "B", "B", "B", "N", "N", "N", "N", "B", "B", "B", "B", "N", "N", "N", "B", "B", "B", "B", "N", "B", "B", "B", "N", "N", "N", "N", "B", "N", "N", "B", "B", "N", "B", "B", "N", "B", "B", "B", "N", "B", "N", "N", "N", "Ta", "Ta", "Ta", "Ta", "Au", "Au", "Ta", "Ta", "Ta", "Ta", "Ta", "Ta", "Au", "Au", "Ta", "Ta", "Ta", "Ta"], "cartesian_positions_angstrom": [[3.846, 0.004, -13.748], [1.289, 2.0, -13.693], [1.291, 6.258, -12.798], [3.842, 2.94, -12.771], [3.849, 5.561, -11.601], [1.288, 3.67, -11.518], [0.013, 0.95, -11.237], [2.562, 0.945, -11.236], [5.097, 6.332, -9.63], [2.573, 6.326, -9.633], [0.04, 2.656, -9.611], [2.528, 2.654, -9.609], [1.278, 5.494, -9.593], [3.841, 1.86, -9.492], [1.283, 1.807, -9.44], [3.837, 5.498, -9.402], [1.279, 4.508, -8.349], [2.548, 3.601, -8.334], [0.011, 3.599, -8.334], [3.834, 4.475, -8.308], [5.103, -0.003, -8.275], [2.568, -0.003, -8.28], [3.835, 0.9, -8.25], [1.279, 0.858, -8.239], [2.552, 2.708, -7.032], [5.105, 6.301, -7.026], [0.012, 2.709, -7.028], [2.564, 6.3, -7.031], [1.281, 5.407, -7.017], [3.835, 5.394, -6.998], [1.282, 1.796, -6.986], [3.839, 1.812, -6.985], [0.006, 3.613, -5.741], [2.557, 3.614, -5.744], [1.28, 4.508, -5.756], [0.005, 0.001, -5.733], [2.556, -0.0, -5.737], [3.836, 4.508, -5.748], [1.28, 0.899, -5.735], [3.835, 0.902, -5.728], [1.281, 5.416, -4.473], [5.115, 6.323, -4.472], [2.556, 6.322, -4.473], [2.556, 2.713, -4.472], [3.837, 5.418, -4.468], [3.832, 1.81, -4.453], [5.109, 2.709, -4.47], [1.28, 1.808, -4.463], [3.832, 4.517, -3.194], [3.832, 0.903, -3.194], [1.278, 4.517, -3.194], [1.278, 0.903, -3.194], [0.0, 0.0, -3.194], [0.0, 3.613, -3.194], [2.555, 0.0, -3.194], [2.555, 3.613, -3.194], [0.0, 6.323, -1.916], [0.0, 2.71, -1.916], [2.555, 6.323, -1.916], [2.555, 2.71, -1.916], [1.278, 1.807, -1.916], [1.278, 5.42, -1.916], [3.832, 1.807, -1.916], [3.832, 5.42, -1.916], [1.278, 0.903, -0.639], [1.278, 4.517, -0.639], [3.832, 0.903, -0.639], [3.832, 4.517, -0.639], [2.555, 3.613, -0.639], [2.555, 7.227, -0.639], [5.11, 3.613, -0.639], [5.11, 7.227, -0.639], [2.555, 2.71, 0.639], [2.555, 6.323, 0.639], [0.0, 2.71, 0.639], [0.0, 6.323, 0.639], [3.832, 5.42, 0.639], [3.832, 1.807, 0.639], [1.278, 5.42, 0.639], [1.278, 1.807, 0.639], [3.832, 4.517, 1.916], [3.832, 0.903, 1.916], [1.278, 4.517, 1.916], [1.278, 0.903, 1.916], [0.0, 0.0, 1.916], [0.0, 3.613, 1.916], [2.555, 0.0, 1.916], [2.555, 3.613, 1.916], [0.0, 6.323, 3.194], [0.0, 2.71, 3.194], [2.555, 6.323, 3.194], [2.555, 2.71, 3.194], [1.278, 1.807, 3.194], [1.278, 5.42, 3.194], [3.832, 1.807, 3.194], [3.832, 5.42, 3.194], [3.837, 0.893, 4.458], [1.274, 4.503, 4.465], [1.277, 0.902, 4.466], [5.117, -0.006, 4.458], [2.554, -0.002, 4.46], [5.105, 3.61, 4.464], [2.561, 3.613, 4.467], [3.835, 4.514, 4.477], [3.837, 1.802, 5.71], [1.282, 1.82, 5.719], [1.278, 5.405, 5.718], [2.566, 2.714, 5.754], [5.107, 2.713, 5.749], [0.006, 6.31, 5.75], [2.547, 6.31, 5.753], [3.832, 5.418, 5.75], [3.838, 0.87, 6.968], [1.282, 0.902, 6.978], [2.553, 0.005, 6.996], [0.013, 0.002, 6.996], [1.281, 4.485, 7.034], [2.566, 3.602, 7.059], [5.104, 3.605, 7.05], [3.833, 4.508, 7.078], [1.287, 5.505, 8.128], [3.831, 1.815, 8.162], [1.278, 1.86, 8.214], [2.581, 2.656, 8.329], [3.835, 5.488, 8.326], [5.08, 2.656, 8.322], [2.552, 6.333, 8.343], [0.014, 6.326, 8.341], [2.56, 0.96, 9.959], [-0.001, 0.96, 9.959], [3.835, 3.681, 10.244], [1.278, 5.573, 10.32], [1.279, 2.952, 11.492], [3.833, 6.266, 11.522], [3.833, 2.011, 12.416], [1.279, 0.005, 12.472], [2.559, 4.605, 13.412], [0.003, 4.603, 13.411], [3.831, 0.089, 14.264], [1.274, 1.925, 14.287], [1.275, 6.417, 15.269], [3.827, 2.801, 15.26], [3.83, 5.54, 16.235], [1.274, 3.699, 16.259], [2.556, 0.99, 17.119], [0.002, 0.99, 17.118]]}, "structure_relaxed_in_r2scan": {"lattice_angstrom": [[5.11, 0.0, 0.0], [0.0, 7.227, 0.0], [-0.004, 3.62, 31.789]], "species": ["Ta", "Ta", "Au", "Au", "Ta", "Ta", "Ta", "Ta", "N", "N", "N", "N", "B", "B", "B", "B", "N", "B", "B", "N", "B", "B", "N", "N", "N", "N", "N", "N", "B", "B", "B", "B", "B", "B", "N", "B", "B", "N", "N", "N", "B", "N", "N", "N", "B", "B", "N", "B", "N", "N", "N", "N", "B", "B", "B", "B", "N", "N", "N", "N", "B", "B", "B", "B", "N", "N", "N", "N", "B", "B", "B", "B", "N", "N", "N", "N", "B", "B", "B", "B", "N", "N", "N", "N", "B", "B", "B", "B", "N", "N", "N", "N", "B", "B", "B", "B", "N", "N", "N", "B", "B", "B", "B", "N", "B", "B", "B", "N", "N", "N", "N", "B", "N", "N", "B", "B", "N", "B", "B", "N", "B", "B", "B", "N", "B", "N", "N", "N", "Ta", "Ta", "Ta", "Ta", "Au", "Au", "Ta", "Ta", "Ta", "Ta", "Ta", "Ta", "Au", "Au", "Ta", "Ta", "Ta", "Ta"], "cartesian_positions_angstrom": [[3.835, -0.06, -13.745], [1.278, 1.968, -13.656], [1.28, 6.274, -12.854], [3.833, 2.88, -12.775], [3.836, 5.522, -11.6], [1.28, 3.684, -11.539], [-0.003, 0.912, -11.2], [2.56, 0.911, -11.199], [5.102, 6.351, -9.632], [2.565, 6.352, -9.632], [0.035, 2.66, -9.619], [2.521, 2.66, -9.619], [1.278, 5.46, -9.676], [3.833, 1.884, -9.485], [1.278, 1.811, -9.443], [3.833, 5.522, -9.413], [1.28, 4.518, -8.346], [2.542, 3.622, -8.342], [0.018, 3.621, -8.342], [3.835, 4.501, -8.311], [5.103, 0.013, -8.305], [2.56, 0.011, -8.302], [3.831, 0.918, -8.267], [1.277, 0.879, -8.238], [2.556, 2.712, -7.034], [5.108, 6.312, -7.036], [0.007, 2.711, -7.033], [2.557, 6.308, -7.033], [1.276, 5.41, -7.045], [3.834, 5.413, -7.003], [1.282, 1.802, -6.995], [3.836, 1.813, -7.004], [-0.002, 3.605, -5.751], [2.554, 3.607, -5.754], [1.276, 4.505, -5.758], [0.001, -0.011, -5.745], [2.555, -0.012, -5.744], [3.832, 4.51, -5.739], [1.279, 0.894, -5.731], [3.833, 0.894, -5.738], [1.277, 5.412, -4.48], [5.112, 6.318, -4.466], [2.552, 6.316, -4.465], [2.554, 2.708, -4.468], [3.833, 5.42, -4.467], [3.832, 1.804, -4.47], [5.112, 2.705, -4.465], [1.279, 1.802, -4.466], [3.832, 4.517, -3.194], [3.832, 0.903, -3.194], [1.278, 4.517, -3.194], [1.278, 0.903, -3.194], [0.0, 0.0, -3.194], [0.0, 3.613, -3.194], [2.555, 0.0, -3.194], [2.555, 3.613, -3.194], [0.0, 6.323, -1.916], [0.0, 2.71, -1.916], [2.555, 6.323, -1.916], [2.555, 2.71, -1.916], [1.278, 1.807, -1.916], [1.278, 5.42, -1.916], [3.832, 1.807, -1.916], [3.832, 5.42, -1.916], [1.278, 0.903, -0.639], [1.278, 4.517, -0.639], [3.832, 0.903, -0.639], [3.832, 4.517, -0.639], [2.555, 3.613, -0.639], [2.555, 7.227, -0.639], [5.11, 3.613, -0.639], [5.11, 7.227, -0.639], [2.555, 2.71, 0.639], [2.555, 6.323, 0.639], [0.0, 2.71, 0.639], [0.0, 6.323, 0.639], [3.832, 5.42, 0.639], [3.832, 1.807, 0.639], [1.278, 5.42, 0.639], [1.278, 1.807, 0.639], [3.832, 4.517, 1.916], [3.832, 0.903, 1.916], [1.278, 4.517, 1.916], [1.278, 0.903, 1.916], [0.0, 0.0, 1.916], [0.0, 3.613, 1.916], [2.555, 0.0, 1.916], [2.555, 3.613, 1.916], [0.0, 6.323, 3.194], [0.0, 2.71, 3.194], [2.555, 6.323, 3.194], [2.555, 2.71, 3.194], [1.278, 1.807, 3.194], [1.278, 5.42, 3.194], [3.832, 1.807, 3.194], [3.832, 5.42, 3.194], [3.832, 0.903, 4.458], [1.278, 4.512, 4.464], [1.277, 0.904, 4.465], [5.109, -0.004, 4.473], [2.555, -0.003, 4.472], [5.106, 3.616, 4.474], [2.558, 3.617, 4.474], [3.832, 4.519, 4.476], [3.829, 1.807, 5.724], [1.274, 1.817, 5.735], [1.276, 5.415, 5.727], [2.554, 2.716, 5.75], [5.103, 2.718, 5.754], [0.003, 6.316, 5.763], [2.55, 6.314, 5.759], [3.831, 5.417, 5.766], [3.832, 0.884, 6.965], [1.277, 0.916, 6.995], [2.55, 0.014, 7.029], [0.003, 0.015, 7.033], [1.276, 4.508, 7.038], [2.566, 3.623, 7.062], [5.095, 3.624, 7.066], [3.83, 4.519, 7.064], [1.276, 5.526, 8.141], [3.833, 1.816, 8.169], [1.277, 1.886, 8.211], [2.588, 2.664, 8.343], [3.832, 5.463, 8.396], [5.077, 2.664, 8.345], [2.544, 6.354, 8.357], [0.009, 6.355, 8.36], [2.551, 0.917, 9.925], [0.004, 0.918, 9.926], [3.832, 3.689, 10.264], [1.277, 5.528, 10.327], [1.278, 2.885, 11.502], [3.832, 6.281, 11.579], [3.832, 1.975, 12.382], [1.277, -0.054, 12.471], [2.549, 4.542, 13.403], [0.004, 4.539, 13.402], [3.831, 0.061, 14.305], [1.276, 1.875, 14.302], [1.275, 6.376, 15.256], [3.83, 2.762, 15.259], [3.831, 5.489, 16.213], [1.276, 3.676, 16.209], [2.558, 0.928, 17.112], [-0.008, 0.928, 17.112]]}}, {"contact_face": "(100)", "contact_strains_percent": [4.0, -1.9], "area_angstrom2": 55.4, "formula": "Au14B90N91Ta40", "electron_barrier_eV": 3.07, "hole_barrier_eV": 2.72, "interface_energy_J_per_m2": 3.38, "rough_electron_barriers_at_the_semiconductors_upper_and_lower_faces_from_the_field_in_its_middle_eV": [2.99, 3.14], "k_mesh": [6, 4, 1], "largest_force_eV_per_angstrom": 0.22, "relaxation_settled": true, "thickest_mixed_layer_angstrom": 0.0, "contact_atoms": 54, "contact_atoms_over_3.6_angstrom_from_the_semiconductors": 38, "structure_from_the_learned_potential": {"lattice_angstrom": [[5.11, 0.0, 0.0], [0.0, 10.84, 0.0], [-0.02, -0.873, 37.28]], "species": ["Ta", "Au", "Ta", "Ta", "Au", "Ta", "Ta", "Ta", "Au", "Ta", "Ta", "Au", "Ta", "Ta", "N", "B", "N", "N", "N", "N", "B", "N", "N", "B", "B", "B", "B", "N", "N", "B", "B", "N", "B", "N", "B", "B", "N", "N", "B", "B", "N", "N", "B", "B", "N", "N", "B", "B", "N", "N", "B", "N", "B", "N", "B", "N", "B", "B", "B", "B", "N", "N", "N", "N", "N", "N", "N", "N", "N", "B", "B", "B", "B", "B", "B", "N", "N", "N", "N", "N", "N", "B", "B", "B", "B", "B", "B", "N", "N", "N", "N", "N", "N", "B", "B", "B", "B", "B", "B", "N", "N", "N", "N", "N", "N", "B", "B", "B", "B", "B", "B", "N", "N", "N", "N", "N", "N", "B", "B", "B", "B", "B", "B", "N", "N", "N", "N", "N", "N", "B", "B", "B", "B", "B", "B", "N", "N", "B", "B", "B", "B", "N", "N", "N", "N", "B", "B", "B", "N", "N", "B", "N", "N", "B", "B", "B", "N", "N", "B", "B", "N", "B", "N", "B", "B", "N", "N", "B", "N", "B", "N", "B", "B", "N", "N", "B", "B", "N", "N", "B", "B", "N", "N", "B", "B", "B", "B", "B", "B", "N", "N", "N", "N", "N", "N", "Ta", "Ta", "Au", "Ta", "Ta", "Au", "Ta", "Ta", "Au", "Ta", "Ta", "Ta", "Au", "Ta", "Ta", "Ta", "Ta", "Ta", "Ta", "Ta", "Au", "Au", "Ta", "Ta", "Ta", "Ta", "Au", "Au", "Ta", "Ta", "Ta", "Ta", "Ta", "Ta", "Ta", "Ta", "Au", "Au", "Ta", "Ta"], "cartesian_positions_angstrom": [[2.562, 0.298, -12.995], [5.118, 1.673, -12.943], [2.556, 5.72, -12.878], [2.56, 8.415, -12.948], [5.113, 7.045, -12.836], [2.562, 3.021, -12.712], [0.008, 9.845, -11.519], [5.115, 4.27, -11.356], [2.562, 9.835, -10.485], [3.83, 1.499, -10.407], [1.293, 1.499, -10.403], [2.563, 4.751, -10.335], [1.275, 7.324, -10.28], [3.848, 7.326, -10.28], [5.114, 2.963, -9.713], [5.112, 3.656, -8.339], [3.839, 0.901, -8.292], [3.837, 8.058, -8.273], [1.28, 8.056, -8.275], [1.276, 0.901, -8.29], [2.558, 0.095, -8.259], [3.818, 4.466, -8.222], [1.291, 4.472, -8.221], [2.559, 7.253, -8.208], [5.113, 7.247, -8.21], [5.112, 0.164, -8.132], [2.553, 3.79, -8.003], [5.113, 9.921, -7.097], [2.562, 9.924, -7.091], [3.831, 9.025, -7.069], [1.291, 9.032, -7.079], [-0.005, 2.698, -7.019], [1.273, 5.425, -7.019], [2.557, 2.684, -7.007], [3.836, 5.422, -7.021], [3.843, 1.818, -7.007], [2.554, 6.297, -7.01], [5.108, 6.293, -7.012], [1.265, 1.823, -7.008], [2.56, -0.017, -5.746], [3.83, 8.13, -5.759], [3.839, 0.885, -5.744], [2.557, 7.224, -5.743], [0.005, -0.011, -5.731], [1.279, 0.884, -5.748], [1.284, 8.139, -5.765], [5.112, 3.608, -5.736], [5.114, 7.232, -5.747], [1.278, 4.506, -5.73], [3.833, 4.506, -5.729], [2.556, 3.62, -5.693], [2.554, 9.93, -4.478], [3.831, 9.029, -4.477], [5.109, 9.931, -4.478], [1.278, 9.03, -4.474], [5.115, 2.702, -4.47], [3.832, 5.426, -4.465], [1.279, 5.428, -4.467], [3.839, 1.802, -4.458], [1.278, 1.798, -4.46], [2.557, 6.332, -4.473], [2.556, 2.7, -4.465], [5.108, 6.332, -4.478], [3.832, 4.517, -3.194], [3.832, 8.13, -3.194], [3.832, 0.903, -3.194], [1.278, 4.517, -3.194], [1.278, 8.13, -3.194], [1.278, 0.903, -3.194], [0.0, 7.227, -3.194], [0.0, 0.0, -3.194], [0.0, 3.613, -3.194], [2.555, 7.227, -3.194], [2.555, 0.0, -3.194], [2.555, 3.613, -3.194], [0.0, 6.323, -1.916], [0.0, 9.936, -1.916], [0.0, 2.71, -1.916], [2.555, 6.323, -1.916], [2.555, 9.936, -1.916], [2.555, 2.71, -1.916], [1.278, 9.033, -1.916], [1.278, 1.807, -1.916], [1.278, 5.42, -1.916], [3.832, 9.033, -1.916], [3.832, 1.807, -1.916], [3.832, 5.42, -1.916], [1.278, 8.13, -0.639], [1.278, 0.903, -0.639], [1.278, 4.517, -0.639], [3.832, 8.13, -0.639], [3.832, 0.903, -0.639], [3.832, 4.517, -0.639], [2.555, 0.0, -0.639], [2.555, 3.613, -0.639], [2.555, 7.227, -0.639], [5.11, 0.0, -0.639], [5.11, 3.613, -0.639], [5.11, 7.227, -0.639], [2.555, 9.936, 0.639], [2.555, 2.71, 0.639], [2.555, 6.323, 0.639], [0.0, 9.936, 0.639], [0.0, 2.71, 0.639], [0.0, 6.323, 0.639], [3.832, 1.807, 0.639], [3.832, 5.42, 0.639], [3.832, 9.033, 0.639], [1.278, 1.807, 0.639], [1.278, 5.42, 0.639], [1.278, 9.033, 0.639], [3.832, 0.903, 1.916], [3.832, 4.517, 1.916], [3.832, 8.13, 1.916], [1.278, 0.903, 1.916], [1.278, 4.517, 1.916], [1.278, 8.13, 1.916], [0.0, 3.613, 1.916], [0.0, 7.227, 1.916], [0.0, 0.0, 1.916], [2.555, 3.613, 1.916], [2.555, 7.227, 1.916], [2.555, 0.0, 1.916], [0.0, 2.71, 3.194], [0.0, 6.323, 3.194], [0.0, 9.936, 3.194], [2.555, 2.71, 3.194], [2.555, 6.323, 3.194], [2.555, 9.936, 3.194], [1.278, 5.42, 3.194], [1.278, 9.033, 3.194], [1.278, 1.807, 3.194], [3.832, 5.42, 3.194], [3.832, 9.033, 3.194], [3.832, 1.807, 3.194], [1.275, 4.502, 4.457], [3.827, 4.503, 4.461], [0.002, 7.231, 4.457], [-0.002, 3.605, 4.464], [2.553, 7.23, 4.455], [2.552, 3.602, 4.462], [1.277, 8.134, 4.474], [1.274, 0.89, 4.479], [3.831, 0.89, 4.476], [3.831, 8.131, 4.475], [-0.002, -0.01, 4.472], [2.554, -0.009, 4.467], [3.832, 5.417, 5.714], [5.11, 6.316, 5.715], [2.551, 6.318, 5.716], [1.276, 5.411, 5.712], [5.105, 2.681, 5.747], [2.552, 2.687, 5.747], [1.276, 1.787, 5.752], [3.827, 1.784, 5.75], [1.277, 9.036, 5.757], [-0.003, 9.937, 5.766], [2.555, 9.94, 5.764], [3.832, 9.034, 5.757], [5.105, 3.615, 6.975], [3.83, 4.498, 6.983], [0.0, 7.226, 6.981], [1.273, 4.494, 6.984], [2.554, 7.223, 6.98], [2.554, 3.606, 6.992], [1.278, 8.121, 7.02], [3.829, 8.12, 7.02], [5.108, -0.01, 7.045], [1.274, 0.9, 7.054], [2.552, -0.01, 7.046], [3.829, 0.9, 7.055], [3.828, 5.427, 8.211], [1.276, 5.426, 8.209], [-0.002, 6.29, 8.226], [2.55, 6.278, 8.219], [1.278, 1.834, 8.327], [3.824, 1.83, 8.33], [2.553, 2.725, 8.345], [5.103, 2.724, 8.354], [1.276, 8.976, 8.355], [3.826, 8.978, 8.354], [5.107, 9.867, 8.372], [2.548, 9.87, 8.364], [-0.012, 3.84, 9.369], [2.543, 3.772, 9.476], [2.554, 7.177, 9.47], [5.108, 0.076, 9.496], [2.552, 0.059, 9.506], [5.116, 7.207, 9.502], [1.278, 0.869, 9.537], [3.828, 0.866, 9.538], [3.825, 4.569, 9.55], [1.259, 4.571, 9.551], [1.288, 7.977, 9.566], [3.827, 7.968, 9.573], [3.837, 6.082, 11.342], [1.271, 6.046, 11.353], [2.546, 8.979, 11.528], [3.837, 0.754, 11.662], [1.27, 0.755, 11.664], [2.561, 3.313, 11.715], [5.103, 8.948, 12.615], [5.111, 3.408, 12.73], [5.099, 6.182, 13.963], [2.546, 7.512, 13.967], [2.546, 4.811, 14.085], [2.553, 10.211, 14.074], [5.108, 0.752, 14.205], [2.55, 2.073, 14.264], [5.1, 8.834, 15.219], [5.099, 3.497, 15.316], [3.822, 6.168, 16.593], [3.821, 0.724, 16.712], [1.28, 6.17, 16.593], [1.283, 0.726, 16.718], [2.545, 8.855, 16.596], [2.541, 3.494, 16.726], [5.1, 8.879, 17.885], [5.097, 3.39, 17.955], [2.544, 10.203, 19.202], [2.542, 4.798, 19.306], [5.098, 6.138, 19.19], [5.098, 0.718, 19.286], [2.542, 7.5, 19.184], [2.544, 2.097, 19.272], [5.094, 8.827, 20.513], [5.095, 3.466, 20.59], [3.819, 6.139, 21.818], [3.817, 0.74, 21.824], [1.276, 6.141, 21.82], [1.277, 0.744, 21.824], [2.539, 8.854, 21.75], [2.54, 3.399, 21.901], [5.096, 8.902, 23.14], [5.094, 3.491, 23.253]]}, "structure_relaxed_in_r2scan": {"lattice_angstrom": [[5.11, 0.0, 0.0], [0.0, 10.84, 0.0], [-0.002, -0.924, 37.279]], "species": ["Ta", "Au", "Ta", "Ta", "Au", "Ta", "Ta", "Ta", "Au", "Ta", "Ta", "Au", "Ta", "Ta", "N", "B", "N", "N", "N", "N", "B", "N", "N", "B", "B", "B", "B", "N", "N", "B", "B", "N", "B", "N", "B", "B", "N", "N", "B", "B", "N", "N", "B", "B", "N", "N", "B", "B", "N", "N", "B", "N", "B", "N", "B", "N", "B", "B", "B", "B", "N", "N", "N", "N", "N", "N", "N", "N", "N", "B", "B", "B", "B", "B", "B", "N", "N", "N", "N", "N", "N", "B", "B", "B", "B", "B", "B", "N", "N", "N", "N", "N", "N", "B", "B", "B", "B", "B", "B", "N", "N", "N", "N", "N", "N", "B", "B", "B", "B", "B", "B", "N", "N", "N", "N", "N", "N", "B", "B", "B", "B", "B", "B", "N", "N", "N", "N", "N", "N", "B", "B", "B", "B", "B", "B", "N", "N", "B", "B", "B", "B", "N", "N", "N", "N", "B", "B", "B", "N", "N", "B", "N", "N", "B", "B", "B", "N", "N", "B", "B", "N", "B", "N", "B", "B", "N", "N", "B", "N", "B", "N", "B", "B", "N", "N", "B", "B", "N", "N", "B", "B", "N", "N", "B", "B", "B", "B", "B", "B", "N", "N", "N", "N", "N", "N", "Ta", "Ta", "Au", "Ta", "Ta", "Au", "Ta", "Ta", "Au", "Ta", "Ta", "Ta", "Au", "Ta", "Ta", "Ta", "Ta", "Ta", "Ta", "Ta", "Au", "Au", "Ta", "Ta", "Ta", "Ta", "Au", "Au", "Ta", "Ta", "Ta", "Ta", "Ta", "Ta", "Ta", "Ta", "Au", "Au", "Ta", "Ta"], "cartesian_positions_angstrom": [[2.554, 0.38, -13.068], [5.109, 1.705, -12.887], [2.554, 5.796, -12.89], [2.554, 8.479, -12.942], [5.109, 7.109, -12.838], [2.555, 3.121, -12.682], [-0.001, 9.874, -11.583], [5.109, 4.296, -11.305], [2.554, 9.934, -10.502], [3.833, 1.542, -10.36], [1.275, 1.542, -10.36], [2.554, 4.881, -10.277], [1.266, 7.473, -10.289], [3.843, 7.473, -10.289], [5.109, 3.023, -9.694], [5.109, 3.699, -8.334], [3.834, 0.924, -8.267], [3.837, 8.04, -8.262], [1.272, 8.04, -8.261], [1.274, 0.923, -8.267], [2.554, 0.087, -8.329], [3.808, 4.497, -8.219], [1.3, 4.496, -8.219], [2.554, 7.275, -8.169], [5.109, 7.242, -8.185], [5.109, 0.177, -8.164], [2.554, 3.77, -8.057], [5.111, 9.927, -7.106], [2.557, 9.917, -7.101], [3.831, 9.037, -7.074], [1.282, 9.038, -7.074], [0.0, 2.716, -7.027], [1.28, 5.42, -7.018], [2.554, 2.694, -7.016], [3.83, 5.42, -7.018], [3.843, 1.839, -7.028], [2.555, 6.305, -7.0], [5.11, 6.29, -7.004], [1.266, 1.837, -7.026], [2.558, -0.003, -5.77], [3.833, 8.134, -5.758], [3.835, 0.899, -5.754], [2.555, 7.229, -5.736], [0.0, 0.006, -5.745], [1.278, 0.895, -5.754], [1.278, 8.134, -5.759], [5.109, 3.61, -5.745], [5.11, 7.228, -5.741], [1.279, 4.509, -5.723], [3.83, 4.509, -5.722], [2.554, 3.617, -5.709], [2.555, 9.932, -4.483], [3.833, 9.031, -4.482], [5.111, 9.934, -4.48], [1.278, 9.03, -4.483], [5.112, 2.701, -4.466], [3.834, 5.418, -4.468], [1.275, 5.418, -4.469], [3.836, 1.801, -4.469], [1.276, 1.799, -4.47], [2.554, 6.324, -4.46], [2.555, 2.698, -4.46], [5.11, 6.326, -4.462], [3.832, 4.517, -3.194], [3.832, 8.13, -3.194], [3.832, 0.903, -3.194], [1.278, 4.517, -3.194], [1.278, 8.13, -3.194], [1.278, 0.903, -3.194], [0.0, 7.227, -3.194], [0.0, 0.0, -3.194], [0.0, 3.613, -3.194], [2.555, 7.227, -3.194], [2.555, 0.0, -3.194], [2.555, 3.613, -3.194], [0.0, 6.323, -1.916], [0.0, 9.936, -1.916], [0.0, 2.71, -1.916], [2.555, 6.323, -1.916], [2.555, 9.936, -1.916], [2.555, 2.71, -1.916], [1.278, 9.033, -1.916], [1.278, 1.807, -1.916], [1.278, 5.42, -1.916], [3.832, 9.033, -1.916], [3.832, 1.807, -1.916], [3.832, 5.42, -1.916], [1.278, 8.13, -0.639], [1.278, 0.903, -0.639], [1.278, 4.517, -0.639], [3.832, 8.13, -0.639], [3.832, 0.903, -0.639], [3.832, 4.517, -0.639], [2.555, 0.0, -0.639], [2.555, 3.613, -0.639], [2.555, 7.227, -0.639], [5.11, 0.0, -0.639], [5.11, 3.613, -0.639], [5.11, 7.227, -0.639], [2.555, 9.936, 0.639], [2.555, 2.71, 0.639], [2.555, 6.323, 0.639], [0.0, 9.936, 0.639], [0.0, 2.71, 0.639], [0.0, 6.323, 0.639], [3.832, 1.807, 0.639], [3.832, 5.42, 0.639], [3.832, 9.033, 0.639], [1.278, 1.807, 0.639], [1.278, 5.42, 0.639], [1.278, 9.033, 0.639], [3.832, 0.903, 1.916], [3.832, 4.517, 1.916], [3.832, 8.13, 1.916], [1.278, 0.903, 1.916], [1.278, 4.517, 1.916], [1.278, 8.13, 1.916], [0.0, 3.613, 1.916], [0.0, 7.227, 1.916], [0.0, 0.0, 1.916], [2.555, 3.613, 1.916], [2.555, 7.227, 1.916], [2.555, 0.0, 1.916], [0.0, 2.71, 3.194], [0.0, 6.323, 3.194], [0.0, 9.936, 3.194], [2.555, 2.71, 3.194], [2.555, 6.323, 3.194], [2.555, 9.936, 3.194], [1.278, 5.42, 3.194], [1.278, 9.033, 3.194], [1.278, 1.807, 3.194], [3.832, 5.42, 3.194], [3.832, 9.033, 3.194], [3.832, 1.807, 3.194], [1.279, 4.508, 4.459], [3.83, 4.508, 4.459], [0.001, 7.232, 4.464], [-0.0, 3.609, 4.466], [2.555, 7.232, 4.462], [2.555, 3.603, 4.471], [1.278, 8.137, 4.47], [1.277, 0.899, 4.474], [3.833, 0.898, 4.473], [3.832, 8.136, 4.468], [0.0, -0.002, 4.478], [2.555, -0.002, 4.478], [3.833, 5.421, 5.717], [5.111, 6.323, 5.723], [2.555, 6.323, 5.72], [1.278, 5.42, 5.718], [5.109, 2.696, 5.751], [2.554, 2.694, 5.759], [1.277, 1.794, 5.755], [3.831, 1.794, 5.754], [1.276, 9.04, 5.758], [-0.0, 9.946, 5.77], [2.556, 9.939, 5.765], [3.835, 9.038, 5.758], [5.11, 3.627, 6.988], [3.832, 4.511, 6.985], [0.001, 7.236, 6.997], [1.278, 4.51, 6.985], [2.555, 7.232, 6.99], [2.555, 3.615, 7.019], [1.279, 8.132, 7.02], [3.833, 8.13, 7.02], [5.109, 0.001, 7.057], [1.28, 0.909, 7.054], [2.556, -0.009, 7.056], [3.83, 0.911, 7.053], [3.835, 5.444, 8.23], [1.274, 5.444, 8.23], [-0.0, 6.319, 8.23], [2.555, 6.293, 8.213], [1.285, 1.849, 8.349], [3.826, 1.848, 8.35], [2.556, 2.74, 8.354], [5.11, 2.746, 8.349], [1.278, 8.99, 8.363], [3.832, 8.989, 8.362], [5.11, 9.878, 8.376], [2.555, 9.878, 8.372], [0.002, 3.867, 9.373], [2.557, 3.763, 9.565], [2.556, 7.164, 9.472], [5.109, 0.069, 9.507], [2.554, 0.071, 9.521], [5.11, 7.211, 9.518], [1.273, 0.874, 9.526], [3.835, 0.873, 9.526], [3.848, 4.602, 9.53], [1.266, 4.603, 9.529], [1.29, 7.991, 9.584], [3.821, 7.991, 9.583], [3.838, 6.005, 11.328], [1.27, 6.007, 11.328], [2.544, 8.859, 11.488], [3.831, 0.84, 11.627], [1.276, 0.838, 11.627], [2.552, 3.301, 11.73], [5.102, 9.085, 12.605], [5.107, 3.523, 12.791], [5.107, 6.27, 13.937], [2.551, 7.601, 14.08], [2.553, 4.909, 14.011], [2.554, 10.279, 13.969], [5.11, 0.859, 14.166], [2.555, 2.177, 14.34], [5.106, 8.956, 15.235], [5.108, 3.592, 15.378], [3.82, 6.337, 16.58], [3.824, 0.895, 16.705], [1.283, 6.331, 16.58], [1.282, 0.901, 16.706], [2.55, 9.08, 16.613], [2.554, 3.727, 16.718], [5.107, 9.042, 17.895], [5.108, 3.478, 17.982], [2.552, 10.287, 19.291], [2.553, 4.904, 19.352], [5.107, 6.266, 19.173], [5.107, 0.825, 19.301], [2.551, 7.594, 19.11], [2.553, 2.194, 19.187], [5.105, 8.921, 20.49], [5.109, 3.598, 20.599], [3.824, 6.143, 21.82], [3.824, 0.744, 21.835], [1.281, 6.135, 21.82], [1.28, 0.756, 21.836], [2.548, 8.789, 21.741], [2.556, 3.381, 21.891], [5.105, 8.941, 23.094], [5.109, 3.46, 23.264]]}}, {"contact_face": "(100)", "contact_strains_percent": [4.0, -1.9], "area_angstrom2": 55.4, "formula": "Au14B90N90Ta40", "electron_barrier_eV": 3.08, "hole_barrier_eV": 2.7, "interface_energy_J_per_m2": 3.83, "k_mesh": [4, 4, 1], "largest_force_eV_per_angstrom": 0.323, "relaxation_settled": true, "thickest_mixed_layer_angstrom": 0.0, "contact_atoms": 54, "contact_atoms_over_3.6_angstrom_from_the_semiconductors": 38, "structure_from_the_learned_potential": {"lattice_angstrom": [[0.0, 7.227, 0.0], [-7.665, 0.0, 0.0], [1.282, 3.624, 36.867]], "species": ["Au", "Ta", "Au", "Ta", "Ta", "Ta", "Ta", "Ta", "Ta", "Ta", "Au", "Ta", "Ta", "Au", "N", "B", "N", "N", "N", "B", "N", "B", "N", "B", "B", "B", "B", "N", "N", "N", "B", "B", "N", "B", "B", "N", "N", "B", "B", "N", "B", "N", "N", "B", "B", "N", "N", "B", "B", "N", "N", "B", "B", "N", "N", "B", "N", "B", "B", "N", "N", "B", "N", "N", "N", "N", "N", "N", "B", "B", "B", "B", "B", "B", "N", "N", "N", "N", "N", "N", "B", "B", "B", "B", "B", "B", "N", "N", "N", "N", "N", "N", "B", "B", "B", "B", "B", "B", "N", "N", "N", "N", "N", "N", "B", "B", "B", "B", "B", "B", "N", "N", "N", "N", "N", "N", "B", "B", "B", "B", "B", "B", "N", "N", "N", "N", "N", "N", "B", "B", "B", "B", "B", "B", "N", "B", "N", "B", "B", "N", "N", "B", "B", "N", "B", "N", "N", "B", "N", "B", "N", "N", "N", "B", "N", "B", "B", "B", "B", "B", "N", "B", "B", "N", "B", "N", "B", "N", "N", "N", "B", "N", "N", "B", "B", "B", "N", "N", "N", "B", "N", "B", "B", "B", "B", "N", "B", "N", "N", "B", "N", "N", "B", "N", "Au", "Ta", "Ta", "Au", "Ta", "Ta", "Ta", "Ta", "Ta", "Ta", "Ta", "Au", "Ta", "Au", "Ta", "Ta", "Ta", "Ta", "Au", "Au", "Ta", "Ta", "Ta", "Ta", "Ta", "Ta", "Ta", "Ta", "Au", "Au", "Ta", "Ta", "Ta", "Ta", "Au", "Au", "Ta", "Ta", "Ta", "Ta"], "cartesian_positions_angstrom": [[-4.656, 2.359, -12.757], [-1.822, 1.499, -12.707], [-0.786, 5.954, -12.701], [-7.464, 3.234, -12.641], [-3.65, 6.848, -12.637], [-5.634, 5.121, -12.607], [-2.766, 4.13, -11.246], [-6.462, 0.499, -10.774], [-5.757, 3.218, -10.281], [-1.656, 7.035, -10.265], [-0.858, 2.441, -10.215], [-3.711, 1.476, -10.225], [-7.614, 5.114, -10.111], [-4.495, 5.918, -10.101], [-6.404, 0.858, -8.33], [-7.662, 0.011, -8.325], [-6.404, 4.416, -8.294], [-1.296, 0.815, -8.272], [-1.239, 4.503, -8.258], [-5.117, 0.089, -8.256], [-3.825, 4.483, -8.246], [-2.539, 3.74, -8.208], [-3.847, 0.924, -8.2], [-2.602, 0.068, -8.161], [-5.07, 3.652, -8.153], [-0.016, 3.64, -8.161], [-6.393, 1.782, -7.055], [-2.546, 2.702, -7.046], [-5.112, 6.297, -7.051], [-7.654, 6.293, -7.04], [-1.287, 1.776, -7.039], [-6.379, 5.415, -7.026], [-0.016, 2.655, -7.033], [-3.835, 5.414, -7.01], [-1.27, 5.424, -7.011], [-2.566, 6.292, -7.004], [-5.114, 2.687, -6.99], [-3.836, 1.818, -6.983], [-7.659, -0.006, -5.747], [-6.387, 0.888, -5.761], [-5.112, -0.002, -5.741], [-1.28, 0.89, -5.748], [-6.393, 4.509, -5.751], [-2.559, 3.624, -5.729], [-7.673, 3.608, -5.729], [-3.845, 4.511, -5.734], [-1.282, 4.514, -5.738], [-5.12, 3.611, -5.718], [-2.556, -0.004, -5.717], [-3.832, 0.902, -5.726], [-5.109, 6.323, -4.477], [-6.385, 1.806, -4.472], [-1.281, 1.806, -4.466], [-2.556, 2.711, -4.474], [-7.667, 6.324, -4.474], [-6.389, 5.426, -4.466], [-7.667, 2.706, -4.476], [-3.832, 5.421, -4.459], [-1.277, 5.424, -4.46], [-5.116, 2.718, -4.464], [-2.557, 6.322, -4.463], [-3.838, 1.811, -4.456], [-1.278, 4.517, -3.194], [-1.278, 0.903, -3.194], [-6.387, 4.517, -3.194], [-6.387, 0.903, -3.194], [-3.832, 4.517, -3.194], [-3.832, 0.903, -3.194], [0.0, 0.0, -3.194], [0.0, 3.613, -3.194], [-5.11, 0.0, -3.194], [-5.11, 3.613, -3.194], [-2.555, 0.0, -3.194], [-2.555, 3.613, -3.194], [0.0, 6.323, -1.916], [0.0, 2.71, -1.916], [-5.11, 6.323, -1.916], [-5.11, 2.71, -1.916], [-2.555, 6.323, -1.916], [-2.555, 2.71, -1.916], [-6.387, 1.807, -1.916], [-6.387, 5.42, -1.916], [-3.832, 1.807, -1.916], [-3.832, 5.42, -1.916], [-1.278, 1.807, -1.916], [-1.278, 5.42, -1.916], [-6.387, 0.903, -0.639], [-6.387, 4.517, -0.639], [-3.832, 0.903, -0.639], [-3.832, 4.517, -0.639], [-1.278, 0.903, -0.639], [-1.278, 4.517, -0.639], [-5.11, 3.613, -0.639], [-5.11, 7.227, -0.639], [-2.555, 3.613, -0.639], [-2.555, 7.227, -0.639], [0.0, 3.613, -0.639], [0.0, 7.227, -0.639], [-5.11, 2.71, 0.639], [-5.11, 6.323, 0.639], [-2.555, 2.71, 0.639], [-2.555, 6.323, 0.639], [-7.665, 2.71, 0.639], [-7.665, 6.323, 0.639], [-3.832, 5.42, 0.639], [-3.832, 1.807, 0.639], [-1.278, 5.42, 0.639], [-1.278, 1.807, 0.639], [-6.387, 5.42, 0.639], [-6.387, 1.807, 0.639], [-3.832, 4.517, 1.916], [-3.832, 0.903, 1.916], [-1.278, 4.517, 1.916], [-1.278, 0.903, 1.916], [-6.387, 4.517, 1.916], [-6.387, 0.903, 1.916], [-2.555, 0.0, 1.916], [-2.555, 3.613, 1.916], [0.0, 0.0, 1.916], [0.0, 3.613, 1.916], [-5.11, 0.0, 1.916], [-5.11, 3.613, 1.916], [-2.555, 6.323, 3.194], [-2.555, 2.71, 3.194], [0.0, 6.323, 3.194], [0.0, 2.71, 3.194], [-5.11, 6.323, 3.194], [-5.11, 2.71, 3.194], [-1.278, 1.807, 3.194], [-1.278, 5.42, 3.194], [-6.387, 1.807, 3.194], [-6.387, 5.42, 3.194], [-3.832, 1.807, 3.194], [-3.832, 5.42, 3.194], [-6.39, 0.904, 4.463], [-5.114, -0.001, 4.462], [-3.829, 4.517, 4.466], [-7.664, 3.61, 4.463], [-2.553, 3.61, 4.471], [-1.277, 4.516, 4.469], [-6.388, 4.516, 4.467], [-5.106, 3.616, 4.464], [0.002, -0.002, 4.468], [-1.275, 0.902, 4.473], [-2.553, 0.003, 4.467], [-3.837, 0.9, 4.467], [-7.664, 2.701, 5.734], [-6.385, 1.804, 5.727], [-5.108, 6.321, 5.74], [-3.83, 5.42, 5.732], [-2.554, 2.7, 5.754], [-5.108, 2.702, 5.742], [-7.663, 6.321, 5.754], [-6.386, 5.422, 5.733], [-2.556, 6.318, 5.746], [-1.276, 5.423, 5.739], [-3.83, 1.801, 5.739], [-1.274, 1.803, 5.745], [-5.11, -0.009, 6.995], [0.0, 3.6, 6.985], [-6.386, 0.897, 6.998], [-2.558, 3.605, 6.998], [-5.106, 3.611, 6.997], [-3.834, 4.512, 7.011], [-7.667, -0.004, 7.014], [-6.388, 4.513, 7.015], [-2.548, -0.011, 7.016], [-3.833, 0.887, 7.023], [-1.275, 4.502, 7.019], [-1.278, 0.889, 7.038], [-6.388, 1.823, 8.253], [0.001, 2.687, 8.263], [-5.119, 6.296, 8.284], [-3.824, 5.425, 8.29], [-6.386, 5.418, 8.3], [-1.267, 5.414, 8.294], [-2.562, 2.651, 8.299], [-2.542, 6.29, 8.307], [-0.001, 6.297, 8.32], [-3.841, 1.781, 8.316], [-5.1, 2.703, 8.32], [-1.274, 1.783, 8.338], [-7.624, 3.65, 9.428], [-2.57, 3.648, 9.419], [-5.15, 0.072, 9.437], [-6.401, 0.922, 9.467], [-5.1, 3.749, 9.473], [-6.387, 4.486, 9.533], [-3.796, 4.503, 9.536], [-0.012, 0.092, 9.529], [-3.847, 0.817, 9.546], [-1.292, 4.42, 9.569], [-2.544, 0.017, 9.596], [-1.289, 0.874, 9.62], [-7.06, 5.914, 11.378], [-2.502, 5.109, 11.382], [-6.264, 1.468, 11.495], [-3.423, 2.447, 11.492], [-4.212, 7.034, 11.544], [-0.647, 3.214, 11.553], [-1.357, 0.497, 12.042], [-5.336, 4.13, 12.531], [-0.518, 5.109, 13.886], [-2.346, 3.221, 13.911], [-6.204, 6.84, 13.91], [-3.345, 5.934, 13.972], [-4.369, 1.486, 13.981], [-7.209, 2.344, 14.028], [-5.278, 4.174, 15.153], [-1.455, 0.536, 15.038], [-2.336, 5.124, 16.509], [-6.19, 1.496, 16.534], [-3.337, 2.39, 16.5], [-7.189, 5.989, 16.47], [-4.338, 6.855, 16.496], [-0.518, 3.238, 16.517], [-5.281, 4.181, 17.78], [-1.437, 0.568, 17.704], [-2.351, 3.251, 19.085], [-6.184, 6.865, 19.054], [-0.508, 5.126, 19.069], [-4.34, 1.512, 19.07], [-3.359, 5.988, 19.057], [-7.191, 2.375, 19.083], [-5.268, 4.185, 20.435], [-1.448, 0.57, 20.359], [-2.357, 5.118, 21.606], [-6.17, 1.517, 21.63], [-3.357, 2.382, 21.671], [-7.17, 6.008, 21.64], [-4.35, 6.861, 21.621], [-0.507, 3.249, 21.642], [-5.28, 4.168, 23.098], [-1.44, 0.579, 22.99]]}, "structure_relaxed_in_r2scan": {"lattice_angstrom": [[0.0, 7.227, 0.0], [-7.665, 0.0, 0.0], [1.327, 3.687, 36.868]], "species": ["Au", "Ta", "Au", "Ta", "Ta", "Ta", "Ta", "Ta", "Ta", "Ta", "Au", "Ta", "Ta", "Au", "N", "B", "N", "N", "N", "B", "N", "B", "N", "B", "B", "B", "B", "N", "N", "N", "B", "B", "N", "B", "B", "N", "N", "B", "B", "N", "B", "N", "N", "B", "B", "N", "N", "B", "B", "N", "N", "B", "B", "N", "N", "B", "N", "B", "B", "N", "N", "B", "N", "N", "N", "N", "N", "N", "B", "B", "B", "B", "B", "B", "N", "N", "N", "N", "N", "N", "B", "B", "B", "B", "B", "B", "N", "N", "N", "N", "N", "N", "B", "B", "B", "B", "B", "B", "N", "N", "N", "N", "N", "N", "B", "B", "B", "B", "B", "B", "N", "N", "N", "N", "N", "N", "B", "B", "B", "B", "B", "B", "N", "N", "N", "N", "N", "N", "B", "B", "B", "B", "B", "B", "N", "B", "N", "B", "B", "N", "N", "B", "B", "N", "B", "N", "N", "B", "N", "B", "N", "N", "N", "B", "N", "B", "B", "B", "B", "B", "N", "B", "B", "N", "B", "N", "B", "N", "N", "N", "B", "N", "N", "B", "B", "B", "N", "N", "N", "B", "N", "B", "B", "B", "B", "N", "B", "N", "N", "B", "N", "N", "B", "N", "Au", "Ta", "Ta", "Au", "Ta", "Ta", "Ta", "Ta", "Ta", "Ta", "Ta", "Au", "Ta", "Au", "Ta", "Ta", "Ta", "Ta", "Au", "Au", "Ta", "Ta", "Ta", "Ta", "Ta", "Ta", "Ta", "Ta", "Au", "Au", "Ta", "Ta", "Ta", "Ta", "Au", "Au", "Ta", "Ta", "Ta", "Ta"], "cartesian_positions_angstrom": [[-4.654, 2.274, -12.599], [-1.821, 1.323, -12.688], [-0.838, 5.813, -12.722], [-7.522, 3.106, -12.584], [-3.728, 6.747, -12.692], [-5.715, 4.985, -12.655], [-2.819, 4.148, -11.306], [-6.634, 0.393, -10.867], [-5.959, 2.974, -10.187], [-1.752, 6.868, -10.285], [-1.121, 2.362, -10.109], [-3.759, 1.346, -10.159], [-7.61, 5.032, -10.124], [-4.642, 5.853, -10.144], [-6.391, 0.918, -8.358], [-7.657, 0.064, -8.346], [-6.418, 4.401, -8.306], [-1.288, 0.854, -8.282], [-1.232, 4.535, -8.24], [-5.118, 0.076, -8.286], [-3.811, 4.499, -8.287], [-2.528, 3.739, -8.26], [-3.861, 0.936, -8.15], [-2.613, 0.09, -8.2], [-5.038, 3.646, -8.198], [-0.024, 3.64, -8.147], [-6.383, 1.812, -7.059], [-2.544, 2.724, -7.05], [-5.116, 6.301, -7.062], [-7.645, 6.321, -7.075], [-1.293, 1.799, -7.029], [-6.381, 5.419, -7.048], [-0.014, 2.668, -7.013], [-3.82, 5.426, -7.052], [-1.266, 5.452, -7.03], [-2.558, 6.322, -7.017], [-5.112, 2.716, -6.99], [-3.841, 1.849, -6.975], [-7.661, 0.006, -5.77], [-6.388, 0.9, -5.767], [-5.116, -0.002, -5.754], [-1.288, 0.896, -5.747], [-6.388, 4.52, -5.75], [-2.546, 3.628, -5.751], [-7.662, 3.617, -5.732], [-3.826, 4.518, -5.747], [-1.267, 4.527, -5.733], [-5.109, 3.626, -5.734], [-2.564, -0.001, -5.733], [-3.836, 0.909, -5.713], [-5.113, 6.315, -4.475], [-6.38, 1.804, -4.478], [-1.279, 1.804, -4.47], [-2.55, 2.714, -4.476], [-7.665, 6.329, -4.482], [-6.395, 5.421, -4.472], [-7.661, 2.705, -4.472], [-3.832, 5.412, -4.474], [-1.274, 5.424, -4.463], [-5.114, 2.718, -4.466], [-2.558, 6.318, -4.465], [-3.834, 1.813, -4.455], [-1.278, 4.517, -3.194], [-1.278, 0.903, -3.194], [-6.387, 4.517, -3.194], [-6.387, 0.903, -3.194], [-3.832, 4.517, -3.194], [-3.832, 0.903, -3.194], [0.0, 0.0, -3.194], [0.0, 3.613, -3.194], [-5.11, 0.0, -3.194], [-5.11, 3.613, -3.194], [-2.555, 0.0, -3.194], [-2.555, 3.613, -3.194], [0.0, 6.323, -1.916], [0.0, 2.71, -1.916], [-5.11, 6.323, -1.916], [-5.11, 2.71, -1.916], [-2.555, 6.323, -1.916], [-2.555, 2.71, -1.916], [-6.387, 1.807, -1.916], [-6.387, 5.42, -1.916], [-3.832, 1.807, -1.916], [-3.832, 5.42, -1.916], [-1.278, 1.807, -1.916], [-1.278, 5.42, -1.916], [-6.387, 0.903, -0.639], [-6.387, 4.517, -0.639], [-3.832, 0.903, -0.639], [-3.832, 4.517, -0.639], [-1.278, 0.903, -0.639], [-1.278, 4.517, -0.639], [-5.11, 3.613, -0.639], [-5.11, 7.227, -0.639], [-2.555, 3.613, -0.639], [-2.555, 7.227, -0.639], [0.0, 3.613, -0.639], [0.0, 7.227, -0.639], [-5.11, 2.71, 0.639], [-5.11, 6.323, 0.639], [-2.555, 2.71, 0.639], [-2.555, 6.323, 0.639], [-7.665, 2.71, 0.639], [-7.665, 6.323, 0.639], [-3.832, 5.42, 0.639], [-3.832, 1.807, 0.639], [-1.278, 5.42, 0.639], [-1.278, 1.807, 0.639], [-6.387, 5.42, 0.639], [-6.387, 1.807, 0.639], [-3.832, 4.517, 1.916], [-3.832, 0.903, 1.916], [-1.278, 4.517, 1.916], [-1.278, 0.903, 1.916], [-6.387, 4.517, 1.916], [-6.387, 0.903, 1.916], [-2.555, 0.0, 1.916], [-2.555, 3.613, 1.916], [0.0, 0.0, 1.916], [0.0, 3.613, 1.916], [-5.11, 0.0, 1.916], [-5.11, 3.613, 1.916], [-2.555, 6.323, 3.194], [-2.555, 2.71, 3.194], [0.0, 6.323, 3.194], [0.0, 2.71, 3.194], [-5.11, 6.323, 3.194], [-5.11, 2.71, 3.194], [-1.278, 1.807, 3.194], [-1.278, 5.42, 3.194], [-6.387, 1.807, 3.194], [-6.387, 5.42, 3.194], [-3.832, 1.807, 3.194], [-3.832, 5.42, 3.194], [-6.384, 0.907, 4.464], [-5.105, 0.005, 4.465], [-3.827, 4.514, 4.466], [-7.666, 3.618, 4.462], [-2.55, 3.613, 4.467], [-1.279, 4.52, 4.469], [-6.385, 4.516, 4.466], [-5.107, 3.614, 4.47], [0.003, 0.005, 4.471], [-1.277, 0.906, 4.474], [-2.555, 0.005, 4.476], [-3.83, 0.913, 4.474], [-7.663, 2.718, 5.731], [-6.385, 1.814, 5.732], [-5.101, 6.328, 5.738], [-3.825, 5.421, 5.743], [-2.544, 2.707, 5.744], [-5.099, 2.71, 5.746], [-7.666, 6.32, 5.75], [-6.379, 5.423, 5.744], [-2.55, 6.326, 5.754], [-1.28, 5.421, 5.75], [-3.824, 1.808, 5.755], [-1.266, 1.808, 5.752], [-5.104, 0.002, 7.012], [0.007, 3.626, 7.002], [-6.379, 0.907, 6.987], [-2.553, 3.612, 7.009], [-5.099, 3.632, 7.018], [-3.819, 4.531, 7.019], [-7.662, 0.003, 7.03], [-6.379, 4.528, 7.018], [-2.541, 0.012, 7.04], [-3.833, 0.902, 7.029], [-1.276, 4.52, 7.028], [-1.265, 0.909, 7.04], [-6.384, 1.85, 8.247], [0.008, 2.717, 8.261], [-5.104, 6.333, 8.301], [-3.813, 5.46, 8.31], [-6.365, 5.434, 8.328], [-1.264, 5.424, 8.328], [-2.56, 2.663, 8.296], [-2.527, 6.33, 8.348], [0.004, 6.308, 8.336], [-3.839, 1.795, 8.312], [-5.085, 2.72, 8.312], [-1.261, 1.808, 8.342], [-7.581, 3.645, 9.472], [-2.574, 3.646, 9.425], [-5.155, 0.101, 9.481], [-6.404, 0.947, 9.43], [-5.073, 3.739, 9.528], [-6.357, 4.504, 9.56], [-3.781, 4.544, 9.521], [0.01, 0.08, 9.564], [-3.827, 0.857, 9.564], [-1.297, 4.402, 9.583], [-2.526, 0.071, 9.624], [-1.26, 0.923, 9.643], [-7.17, 5.873, 11.421], [-2.484, 5.06, 11.399], [-6.292, 1.38, 11.44], [-3.642, 2.385, 11.38], [-4.287, 6.903, 11.565], [-0.826, 3.006, 11.472], [-1.497, 0.423, 12.136], [-5.322, 4.188, 12.582], [-0.581, 5.036, 13.935], [-2.395, 3.163, 13.855], [-6.258, 6.796, 13.968], [-3.358, 5.879, 14.008], [-4.354, 1.374, 13.962], [-7.182, 2.336, 13.877], [-5.319, 4.084, 15.179], [-1.429, 0.519, 15.073], [-2.388, 5.032, 16.558], [-6.241, 1.418, 16.495], [-3.348, 2.304, 16.479], [-7.215, 5.898, 16.513], [-4.332, 6.8, 16.5], [-0.526, 3.178, 16.446], [-5.255, 4.134, 17.764], [-1.462, 0.487, 17.758], [-2.385, 3.208, 19.076], [-6.219, 6.824, 19.062], [-0.523, 5.074, 19.099], [-4.354, 1.459, 19.054], [-3.397, 5.97, 19.117], [-7.228, 2.357, 19.026], [-5.296, 4.107, 20.385], [-1.423, 0.526, 20.381], [-2.396, 5.047, 21.645], [-6.209, 1.43, 21.587], [-3.372, 2.308, 21.636], [-7.168, 5.936, 21.665], [-4.343, 6.807, 21.705], [-0.488, 3.2, 21.647], [-5.255, 4.15, 23.069], [-1.474, 0.495, 22.967]]}}], "notes_on_the_results": {"notes": ["the search could add or remove atoms at the chemical potentials given, as if from a reservoir, and the interface energy includes what that gained; had the two crystals been their only source, with pure elements left over, the same cells would give 3.69 J/m², or less if those elements reacted in turn"]}, "run_times": ["structure search with the learned potential PET-MAD, 3 runs (146 to 235 atoms): 867 to 929 s each on 16 vCPUs (AMD EPYC, Intel Xeon).", "r²SCAN relaxation in our DFT code, 3 runs (146 to 235 atoms): 444 to 1,763 s each on 16 vCPUs (Intel Xeon).", "r²SCAN single point in our DFT code (146 atoms): 354 s on 16 vCPUs (Intel Xeon).", "r²SCAN single point in our DFT code, 2 runs (234 to 235 atoms): 185 to 483 s each on 16 vCPUs (AMD EPYC, Intel Xeon)."]}